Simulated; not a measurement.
{"material": "amorphous Ge₂₈Te₄₈Se₂₄", "nominal_atomic_percent": {"Ge": 28.0, "Se": 24.0, "Te": 48.0}, "how_its_cells_were_made": "A learned potential (a NEP) cooled 6 melts of about 100 atoms (starting temperature 1200 K) at 0.7 K/ps, under 0.3 GPa, and another, PET-MAD, annealed them. VASP, in r²SCAN+rVV10 without spin, then relaxed each glass's atoms and volume at 0 K. The melts were cooled under a load, which was chosen to bring six trial glasses near their measured densities. So fast a quench leaves more disorder than a real glass has, and the composition may really crystallise or unmix.", "cell": "Number 6 of 6. One cell's values scatter about the glass's.", "atoms_in_the_cell": {"Ge": 28, "Se": 24, "Te": 48}, "structure": {"method": "A learned potential's quench, last relaxed in r²SCAN+rVV10 by our DFT code.", "cubic_cell_side_angstrom": 14.782, "positions_angstrom": {"Ge": [[4.58, 8.12, 6.29], [13.42, 6.38, 4.86], [14.21, 11.8, 7.06], [10.65, 5.13, 5.94], [13.75, 4.53, 12.89], [9.65, 10.1, 12.07], [1.83, 7.11, 3.84], [7.29, 7.8, 13.97], [11.66, 2.49, 0.04], [1.03, 0.14, 6.94], [2.41, 14.05, 12.38], [8.99, 0.96, 1.78], [7.22, 7.45, 2.86], [5.83, 5.21, 8.01], [7.58, 14.78, 13.88], [0.86, 8.34, 7.49], [4.78, 12.15, 6.32], [1.23, 7.39, 13.51], [13.1, 5.61, 9.63], [4.6, 0.84, 5.45], [3.88, 9.48, 13.32], [13.74, 3.17, 7.34], [7.63, 2.94, 5.78], [10.9, 11.45, 8.84], [5.81, 5.59, 11.48], [0.21, 1.01, 10.81], [14.73, 2.74, 1.31], [6.91, 5.41, 14.59]], "Se": [[6.33, 5.27, 2.05], [4.59, 5.73, 6.03], [12.31, 4.32, 4.39], [1.13, 5.3, 12.34], [7.5, 6.84, 8.56], [13.07, 1.07, 1.51], [14.55, 9.76, 5.86], [1.6, 12.69, 7.58], [4.24, 5.09, 9.77], [14.34, 7.57, 3.03], [0.14, 4.15, 9.33], [12.08, 5.85, 11.81], [8.39, 5.15, 5.19], [6.69, 2.99, 7.97], [6.46, 9.0, 1.01], [5.83, 2.54, 4.25], [13.25, 11.7, 9.25], [6.71, 1.14, 1.01], [13.44, 4.69, 0.51], [6.21, 14.24, 6.48], [5.04, 4.5, 13.41], [1.99, 8.88, 11.83], [0.11, 13.64, 11.84], [9.59, 8.38, 13.69]], "Te": [[12.61, 13.19, 5.51], [14.45, 12.68, 0.94], [4.79, 13.56, 9.11], [2.69, 5.02, 2.52], [13.04, 2.11, 12.21], [1.95, 2.51, 14.48], [13.89, 8.05, 9.44], [1.37, 10.47, 1.13], [9.06, 4.12, 13.92], [11.52, 7.59, 6.22], [2.8, 14.63, 0.15], [7.57, 11.59, 11.74], [12.71, 10.93, 2.32], [3.86, 11.64, 0.73], [6.16, 11.1, 8.38], [9.47, 14.09, 3.77], [9.77, 1.5, 5.7], [9.52, 0.96, 10.67], [8.31, 5.11, 11.09], [0.94, 6.0, 6.19], [3.79, 9.02, 3.96], [7.11, 8.65, 6.64], [13.7, 0.67, 8.46], [11.23, 3.99, 8.3], [9.83, 7.04, 2.09], [13.77, 8.45, 14.47], [10.07, 11.54, 1.84], [10.31, 9.23, 3.68], [6.94, 0.98, 11.59], [13.82, 10.22, 12.33], [10.18, 14.78, 14.38], [0.87, 3.32, 3.7], [9.79, 3.46, 1.94], [2.78, 1.41, 10.93], [3.22, 14.07, 3.81], [5.71, 13.16, 2.79], [9.63, 13.78, 8.74], [11.56, 11.68, 12.85], [3.91, 12.17, 11.42], [10.34, 11.42, 6.31], [6.4, 10.91, 4.26], [3.25, 7.57, 0.36], [3.27, 9.24, 8.28], [0.1, 0.1, 4.55], [2.93, 1.93, 7.17], [10.0, 9.16, 9.69], [7.11, 12.25, 14.35], [5.91, 8.27, 11.76]]}}, "density": {"method": "The volume that VASP's r²SCAN+rVV10 gave after the learned potential's quench.", "known_error": "It was about 4% under the measured density in 32 chalcogenide glasses and films.", "g_per_cm3": 5.17}, "thermal_conductivity": {"method": "Calculated by the harmonic theory of Allen and Feldman, in r²SCAN+rVV10 without spin, by our plane-wave PAW DFT code. That relaxed the cell's atoms again at its volume, to 0.003 eV/Å, and found its force constants by perturbation theory, at 300 eV and Γ. They were interpolated to 4×4×4 wavevectors. The long-ranged forces of the Born charges are left out in this cell, where the filled and empty levels at that k-point, which may be a defect's, lie within 0.5 eV, and the levels there are smeared by 0.05 eV. A mode's diffusivity sums its couplings to the others by the heat flux, and we gave that sum's delta function a Gaussian's standard deviation of 0.31 meV, which is four spacings of the lower half of the modes. The modes have Bose–Einstein statistics, and the structure is frozen at every temperature. Anharmonicity, the long free paths of sound waves, any electrons' heat and a film's interfaces are left out.", "known_error": "It usually reads low, and it failed its check on changes. For about 35 chalcogenide glasses and films at room temperature, it gave a median of about 0.75 of the measured value, and 0.6 to 1.15 for eight in ten. Most bulk selenides read about 0.7, as did Ge₂Sb₂Te₅, the best-measured film, while one laboratory's films and two Te-rich glasses mostly read high. It followed the changes among bulk Ge–Ga–Se glasses, but among like tellurides it did worse than assuming none. Other temperatures are unchecked, and many such glasses soften or crystallise below 600 K.", "at_300_k_w_per_m_k": 0.137, "along_x_y_and_z_at_300_k_w_per_m_k": [0.121, 0.147, 0.141], "by_temperature_w_per_m_k": {"100 K": 0.128, "150 K": 0.133, "200 K": 0.135, "250 K": 0.136, "300 K": 0.137, "400 K": 0.137, "500 K": 0.137, "600 K": 0.138}}, "run_times": ["r²SCAN+rVV10 relaxation, perturbation theory and Allen–Feldman sums in our DFT code (100 atoms): 2,760 s on 16 vCPUs (AMD EPYC)."]}